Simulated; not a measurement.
{"formula": "IrAl2.25Mg0.75", "space_group": "P6_3/mmc", "property": "random alloy", "of": {"alloy": "Ir(Al1-xMgx)3", "x": 0.25}, "method": {"name": "r²SCAN on a special quasirandom cell of 64 atoms, at 0 K and without the entropy of mixing", "program": "The DFT code, and icet 4.0 for the arrangement", "known_error": "We have no test on such alloys, and in our tests on eight alloys of two metals, the mixing energy missed the measured or fitted one by 17 meV per atom on average, and by 48 in Cu–Au."}, "notes": ["Neither end member was found to have moments, and the cell was calculated without spin.", "The distances are means over each shared site's 9 or 11 nearest atoms.", "Mg is spread evenly over 2 kinds of site, though real atoms may prefer one.", "The formation energy is relative to fcc Ir, fcc Al and hcp Mg.", "Our list of phases has no other structure of this formula, so none was compared."], "values": {"mixing_energy_meV_per_atom": -61.9, "interaction_parameter_eV_per_shared_site": -0.44, "formation_energy_eV_per_atom": -0.702, "density_g_per_cm3": 7.05, "volume_Å3_per_atom": 15.97, "volume_above_vegards_law_percent": -0.4, "mean_nearest_neighbour_distances_Å": {"Ir–Al": 2.68, "Ir–Mg": 2.77, "Al–Al": 2.8, "Al–Mg": 2.82, "Mg–Mg": 2.83}}, "structure": {"cell": {"a": 4.304, "c": 7.966}, "sites": [["Ir", "2c", "1/3", "2/3", 0.25], [{"Al": 0.75, "Mg": 0.25}, "2b", 0, 0, 0.25], [{"Al": 0.75, "Mg": 0.25}, "4f", "1/3", "2/3", 0.579]], "relaxed_in": "r²SCAN", "starting_structure": "one between the relaxed IrAl3 and Mg3Ir, both begun in the structure of IrAl3, which is a calculated one from the Materials Project"}, "ground_state": {"method": "r²SCAN", "program": "dft", "energy_above_hull_meV_per_atom": 14}, "notes_on_the_results": {"notes": ["By a learned potential, Mg3Ir would distort in this structure and gain 4 meV per atom. Its energy and volume leave that out, while the alloy's cell was free to distort, so the mixing energy may be too low, and the departure from Vegard's law may be the distortion's.", "Among measured and predicted phases the hull is of Mg6Ir7Al16 (Fm-3m) and IrAl2 (Cmcm), and lies 76 meV per atom below the end members in this structure, from which the mixing energy is taken.", "The mixing energy takes the end members on their usual meshes, and would be −61.4 meV per atom with them on the cell's own k-points. In our tests on small cells of metals, the k-points left errors of up to 4 meV per atom in the mixing energy.", "The structure is the supercell's average, in IrAl3's symmetry, and the atoms lie up to 0.20 Å from its sites. A learned potential took the relaxation's first steps, and DFT finished it."]}, "run_times": {"this_property": ["r²SCAN single point, 9 runs (8 atoms): from 4 s (320 k-points, light settings) to 10 s (726 k-points) on 4 vCPUs (AMD EPYC), summing to 58 s.", "r²SCAN single point, 3 runs: from 13 s (8 atoms, 896 k-points) to 3.0 min (64 atoms, 112 k-points) on 16 vCPUs (AMD EPYC), summing to 3.6 min.", "r²SCAN relaxation, 4 runs (8 atoms): from 7 s (144 k-points, 2 steps) to 10 s (144 k-points, 5 steps) on 4 vCPUs (AMD EPYC), summing to 34 s.", "r²SCAN relaxation, 2 runs: 7 s (8 atoms, 726 k-points, 4 steps) and 2.4 min (64 atoms, 48 k-points, 7 steps) on 16 vCPUs (AMD EPYC).", "r²SCAN single point with band energies, 2 runs (8 atoms, 405 k-points): 11 s (bands at 155 k-points) and 12 s (bands at 147 k-points) on 4 vCPUs (AMD EPYC).", "r²SCAN single point with density of states (8 atoms, 196 k-points, 1,568-point k-mesh for the density of states): 8 s on 4 vCPUs (AMD EPYC).", "r²SCAN+SOC single point with density of states (8 atoms, 196 k-points, 1,568-point k-mesh for the density of states): 10 s on 16 vCPUs (AMD EPYC).", "The learned potential PET-MAD, first guess at the structure, which DFT may not use (8 atoms): 15 s on 4 vCPUs (AMD EPYC).", "The learned potential PET-MAD, relaxations of the shaken end members, with the choice of their supercell (64 atoms): 80 s on 4 vCPUs (AMD EPYC).", "icet and the learned potential PET-MAD, search for a special quasirandom structure, and its relaxation to start DFT from (64 atoms): 48 s on 4 vCPUs (AMD EPYC).", "Together these used 2.0 vCPU-hours.", "Of these, the runs added for a random alloy's supercell (methods run: r²SCAN, a learned potential) used 1.9 vCPU-hours.", "A calculation may also rest on runs that weren't added for it.", "Its runs, timed or not, include those on its pure end members."]}}